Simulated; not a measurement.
{"formula": "Sr3Ni2O6", "space_group": "R-3c", "property": "Raman spectrum", "method": {"name": "harmonic modes at Γ, from force constants by displacements in r²SCAN+U, and Raman tensors by perturbation theory in PBEsol, with Placzek's formula for a powder's areas at 532 nm and 300 K, off resonance", "program": "The DFT code, with our own scripts for the modes, their symmetries and their areas", "known_error": "In our tests on 11 magnets with a gap, ten of them with a U, half of 62 measured Raman lines were met within 1.2%, and nine in ten within 3.8%."}, "notes": ["Strongest means of largest area. Widths aren't calculated, and a narrow line may stand taller.", "At third order the DFT code takes a magnet only in a GGA without a U, whose gap is usually far too narrow, and the response may then be several times too large. So the lines' areas, the permittivity and any longitudinal frequency are unsettled, and nothing that rests on them counts as a value.", "Only a few kinds of bond are examined in naming a mode's motion, so it may also stretch others.", "Scattering by magnons is left out.", "The remaining notes are on the crystal's structure and ground state.", "In our tests on oxides of divalent Mn or Ni, the gap in r²SCAN with a U was mostly too narrow, by up to 1.8 eV.", "r²SCAN+U can choose the wrong magnetic order, or give one to a crystal that really has none."], "caution": "Some of these results are doubtful; see the notes after them.", "structure": {"cell": {"a": 9.486, "c": 10.777}, "sites": [["Sr", "18e", 0.3662, 0, 0.25], ["Ni", "6a", 0, 0, 0.25], ["Ni", "6b", 0, 0, 0], ["O", "36f", 0.0251, 0.1691, 0.3917]], "relaxed_in": "r²SCAN+U (U = 2.4 eV on Ni)", "starting_structure": "a guess, made by putting other elements into another crystal's structure, and relaxing or resizing it with learned potentials"}, "values": {"lines_allowed_by_symmetry": 14, "strongest_line_cm-1": null, "strongest_line_percent_of_area": null, "strongest_line_efficiency_1e-9_per_cm_per_sr": null, "total_efficiency_1e-9_per_cm_per_sr": null, "lines": [{"frequency_cm-1": 116, "symmetry": "A1g", "area_percent_of_strongest": null, "kinetic_energy_and_motion": "Sr 99%"}, {"frequency_cm-1": 126, "symmetry": "Eg", "area_percent_of_strongest": null, "kinetic_energy_and_motion": "Sr 73%, Ni 25%"}, {"frequency_cm-1": 134, "symmetry": "Eg", "area_percent_of_strongest": null, "kinetic_energy_and_motion": "Sr 59%, Ni 33%"}, {"frequency_cm-1": 176, "symmetry": "Eg", "area_percent_of_strongest": null, "kinetic_energy_and_motion": "Sr 87%"}, {"frequency_cm-1": 209, "symmetry": "Eg", "area_percent_of_strongest": null, "kinetic_energy_and_motion": "Sr 75%, Ni 21%"}, {"frequency_cm-1": 255, "symmetry": "Eg", "area_percent_of_strongest": null, "kinetic_energy_and_motion": "O 92%; stretches Ni–O"}, {"frequency_cm-1": 266, "symmetry": "A1g", "area_percent_of_strongest": null, "kinetic_energy_and_motion": "O 99%"}, {"frequency_cm-1": 270, "symmetry": "Eg", "area_percent_of_strongest": null, "kinetic_energy_and_motion": "O 95%; stretches Ni–O"}, {"frequency_cm-1": 410, "symmetry": "Eg", "area_percent_of_strongest": null, "kinetic_energy_and_motion": "O 99%"}, {"frequency_cm-1": 432, "symmetry": "Eg", "area_percent_of_strongest": null, "kinetic_energy_and_motion": "O 99%"}, {"frequency_cm-1": 491, "symmetry": "A1g", "area_percent_of_strongest": null, "kinetic_energy_and_motion": "O 100%; stretches Ni–O"}, {"frequency_cm-1": 507, "symmetry": "Eg", "area_percent_of_strongest": null, "kinetic_energy_and_motion": "O 100%; stretches Ni–O"}, {"frequency_cm-1": 528, "symmetry": "Eg", "area_percent_of_strongest": null, "kinetic_energy_and_motion": "O 100%; stretches Ni–O"}, {"frequency_cm-1": 599, "symmetry": "A1g", "area_percent_of_strongest": null, "kinetic_energy_and_motion": "O 100%; stretches Ni–O"}], "optical_modes_by_where_symmetry_allows_them": {"Raman": "4A1g + 10Eg", "infrared": "6A2u + 11Eu", "neither Raman nor infrared": "5A1u + 6A2g"}, "mean_electronic_permittivity_in_PBEsol": null}, "ground_state": {"method": "r²SCAN+U", "program": "dft", "energy_above_hull_meV_per_atom": 0, "magnetic_order": "ferromagnetic", "kind_of_order_is_decided_in_this_method": false}, "notes_on_the_results": {"notes": ["Those differ slightly, which adds to the error of any difference between the runs, and can by itself fail a check.", "By the unsettled areas, the line of largest area, at 599 cm⁻¹ and of symmetry A1g, has an efficiency of 20382 × 10⁻⁹ per cm and steradian, and 39% of the area of all the lines. Together, they have 51828 × 10⁻⁹ per cm and steradian.", "The line at 491 cm⁻¹ is 94% as strong as the strongest, so a small error could make them change places.", "In the vibration at 599 cm⁻¹, with the largest move of an atom taken as 0.1 Å, the first-order changes of length include +0.04 to +0.10 Å for Ni–O (1.90 to 2.14 Å long, and changing most at 1.90) and −0.10 to +0.01 Å for Sr–O (2.52 to 2.70 Å long, and changing most at 2.52).", "With a least direct gap of only 0.56 eV in PBEsol, the Raman strengths are rough, and in our test a gap of 1.2 eV gave ZnO the wrong strongest line. They grow fast as a gap narrows, so any error in the gap shows in them, and a laser of 2.33 eV that is near the real gap, or above it, gives other strengths, by resonance.", "A separate calculation of its harmonic spectrum, by frozen waves, found no imaginary mode at its own wavevectors.", "The remaining notes are on the crystal's structure and ground state.", "The magnetic order is undecided, since the lowest states are too close to rank with confidence.", "The gap depends on the order: in r²SCAN+U and on the same k-points, another state, with opposed spins and no net moment, has a gap that is 0.06 eV wider."]}, "run_times": {"this_property": ["r²SCAN+U finite-difference Γ-point phonons with their ground state (22 atoms, 54 k-points, spin-polarised): 3.0 min on 16 vCPUs (AMD EPYC).", "PBEsol single point (22 atoms, 54 k-points, spin-polarised): 16 s on 4 vCPUs (AMD EPYC).", "PBEsol DFPT Raman tensors and χ⁽²⁾ with their ground state (22 atoms, 4×4×4 k-mesh, 6×6×6 k-mesh for the field's response in a reduced basis, spin-polarised): 28 min on 16 vCPUs (AMD EPYC).", "PBEsol single point, 2 runs (22 atoms, spin-polarised): 26 s (54 k-points) and 40 s (128 k-points) on 4 vCPUs (AMD EPYC).", "PBEsol single point with band energies, 2 runs (22 atoms, 128 k-points, spin-polarised): 24 s (bands at 21 k-points) and 31 s (bands at 69 k-points) on 16 vCPUs (AMD EPYC).", "Together these used 8.5 vCPU-hours."]}}